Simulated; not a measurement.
{"series": "Silicides of one structure (ThCr2Si2 type) with 40% Si", "what_changes": "the other elements", "about": "These values are gathered from the members' own records, and the series may have further members that aren't given here. A pair of members is compared in the methods that have both. The methods disagree on it if two put it in opposite orders, each by more than any stated margin, and it's otherwise too close to tell if one is within that margin. Signs are counted likewise. A percentage is null where the mean size is within the margin. Agreement between methods doesn't show that they're right.", "quantities": [{"quantity": "the mean ρλ at 295 K, in 1e-16 Ω m²", "methods_and_checks": ["Plane-wave PAW DFT in our DFT code, on perfect crystals, each at its functional's own 0 K lattice."], "members": [{"member": "Cu (fcc), as the reference", "r²SCAN": 6.57, "PBEsol": 6.52, "RPBE": 6.92, "r²SCAN with spin–orbit coupling": 6.58, "LAK": 6.59, "TASK": 6.57, "HSE06": 6.58, "r²SCAN in VASP": 6.57}, {"member": "HfCo2Si2 (ThCr2Si2 type)", "note": "In HSE06 the program warned of a possible lower state, with a gap or unpaired spins, though true metals can get that warning too. A search of the primitive cell found one 17 meV an atom lower, with opposed moments of up to 0.99 µB. All other HSE06 values here are of the higher state. In HSE06 the lower one's mean ρλ is 18.9e-16 Ω m², or 1.38 times the higher one's. Hybrids tend to overstate metals' magnetism, and no finer mesh was tried, so the real crystal may have no such state.", "r²SCAN": 12.8, "PBEsol": 12.2, "RPBE": 12.7, "r²SCAN with spin–orbit coupling": 12.9, "LAK": 13.3, "TASK": 12.8, "HSE06": 13.7}, {"member": "HfNi2Si2 (ThCr2Si2 type)", "note": "In HSE06 the program warned of a possible lower state, with a gap or unpaired spins, though true metals can get that warning too. A search of the primitive cell found none.", "r²SCAN": 9.71, "PBEsol": 9.63, "RPBE": 10.0, "r²SCAN with spin–orbit coupling": 9.8, "LAK": 9.85, "TASK": 9.8, "HSE06": 9.8}, {"member": "ScCo2Si2 (ThCr2Si2 type)", "note": "In HSE06 the program warned of a possible lower state, with a gap or unpaired spins, though true metals can get that warning too. A search of the primitive cell found one 29 meV an atom lower, with opposed moments of up to 1.21 µB. All other HSE06 values here are of the higher state. In HSE06 the lower one's mean ρλ is 15.1e-16 Ω m², or 1.01 times the higher one's. Hybrids tend to overstate metals' magnetism, and no finer mesh was tried, so the real crystal may have no such state.", "r²SCAN": 14.4, "PBEsol": 13.9, "RPBE": 14.5, "r²SCAN with spin–orbit coupling": 14.5, "LAK": 14.7, "TASK": 14.4, "HSE06": 14.9}, {"member": "ScCu2Si2 (ThCr2Si2 type)", "r²SCAN": 18.4, "PBEsol": 17.8, "RPBE": 18.9, "r²SCAN with spin–orbit coupling": 18.4, "LAK": 18.5, "TASK": 18.4, "HSE06": 18.4}, {"member": "ScNi2Si2 (ThCr2Si2 type)", "r²SCAN": 9.14, "PBEsol": 8.97, "RPBE": 9.4, "r²SCAN with spin–orbit coupling": 9.14, "LAK": 9.13, "TASK": 9.17, "HSE06": 9.12}, {"member": "YAu2Si2 (ThCr2Si2 type)", "r²SCAN": 17.2, "PBEsol": 16.5, "RPBE": 17.0, "r²SCAN with spin–orbit coupling": 17.6, "LAK": 17.6, "TASK": 17.9, "HSE06": 18.0}, {"member": "YCo2Si2 (ThCr2Si2 type)", "r²SCAN": 14.9, "PBEsol": 13.8, "RPBE": 14.3, "r²SCAN with spin–orbit coupling": 14.9, "LAK": 16.0, "TASK": 14.5, "HSE06": 16.1}, {"member": "YCu2Si2 (ThCr2Si2 type)", "r²SCAN": 16.0, "PBEsol": 15.4, "RPBE": 16.5, "r²SCAN with spin–orbit coupling": 16.0, "LAK": 16.5, "TASK": 16.6, "HSE06": 16.5}, {"member": "YIr2Si2 (ThCr2Si2 type)", "r²SCAN": 16.9, "PBEsol": 16.0, "RPBE": 16.9, "r²SCAN with spin–orbit coupling": 17.2, "LAK": 17.2, "TASK": 17.3, "HSE06": 18.0}, {"member": "YNi2Si2 (ThCr2Si2 type)", "r²SCAN": 10.3, "PBEsol": 10.0, "RPBE": 10.4, "r²SCAN with spin–orbit coupling": 10.4, "LAK": 10.4, "TASK": 10.4, "HSE06": 10.2}, {"member": "YPd2Si2 (ThCr2Si2 type)", "r²SCAN": 11.2, "PBEsol": 11.0, "RPBE": 11.5, "r²SCAN with spin–orbit coupling": 11.3, "LAK": 11.3, "TASK": 11.3, "HSE06": 11.4}, {"member": "YRh2Si2 (ThCr2Si2 type)", "r²SCAN": 15.6, "PBEsol": 15.2, "RPBE": 15.5, "r²SCAN with spin–orbit coupling": 15.7, "LAK": 15.8, "TASK": 15.1, "HSE06": 16.4}, {"member": "YRu2Si2 (ThCr2Si2 type)", "r²SCAN": 13.4, "PBEsol": 12.5, "RPBE": 13.5, "r²SCAN with spin–orbit coupling": 13.4, "LAK": 13.1, "TASK": 13.5, "HSE06": 14.0}, {"member": "ZrCo2Si2 (ThCr2Si2 type)", "note": "In HSE06 the program warned of a possible lower state, with a gap or unpaired spins, though true metals can get that warning too. A search of the primitive cell found one 30 meV an atom lower, with opposed moments of up to 1.24 µB. All other HSE06 values here are of the higher state. In HSE06 the lower one's mean ρλ is 23.5e-16 Ω m², or 1.7 times the higher one's. Hybrids tend to overstate metals' magnetism, and no finer mesh was tried, so the real crystal may have no such state.", "r²SCAN": 12.8, "PBEsol": 12.2, "RPBE": 12.6, "r²SCAN with spin–orbit coupling": 12.9, "LAK": 13.3, "TASK": 12.8, "HSE06": 13.8}, {"member": "ZrNi2Si2 (ThCr2Si2 type)", "note": "In HSE06 the program warned of a possible lower state, with a gap or unpaired spins, though true metals can get that warning too. A search of the primitive cell found none.", "r²SCAN": 9.69, "PBEsol": 9.55, "RPBE": 9.94, "r²SCAN with spin–orbit coupling": 9.7, "LAK": 9.76, "TASK": 9.75, "HSE06": 9.77}], "agreement": {"margin": 0.05, "PBEsol against r²SCAN": {"on_each_member's_sign": {"agree": 16, "disagree": 0}, "on_each_pair's_order": {"agree": 117, "disagree": 1, "too_close_to_tell": 2}, "mean_difference": -0.49, "mean_absolute_difference_as_percent_of_the_mean_size": 3.8, "mean_absolute_difference_in_changes_between_members_as_percent_of_their_mean_size": 9.3}, "RPBE against r²SCAN": {"on_each_member's_sign": {"agree": 16, "disagree": 0}, "on_each_pair's_order": {"agree": 117, "disagree": 1, "too_close_to_tell": 2}, "mean_difference": 0.0969, "mean_absolute_difference_as_percent_of_the_mean_size": 1.9, "mean_absolute_difference_in_changes_between_members_as_percent_of_their_mean_size": 8.3}, "r²SCAN with spin–orbit coupling against r²SCAN": {"on_each_member's_sign": {"agree": 16, "disagree": 0}, "on_each_pair's_order": {"agree": 118, "disagree": 0, "too_close_to_tell": 2}, "mean_difference": 0.0881, "mean_absolute_difference_as_percent_of_the_mean_size": 0.7, "mean_absolute_difference_in_changes_between_members_as_percent_of_their_mean_size": 2.8}, "LAK against r²SCAN": {"on_each_member's_sign": {"agree": 16, "disagree": 0}, "on_each_pair's_order": {"agree": 115, "disagree": 3, "too_close_to_tell": 2}, "mean_difference": 0.251, "mean_absolute_difference_as_percent_of_the_mean_size": 2.2, "mean_absolute_difference_in_changes_between_members_as_percent_of_their_mean_size": 8.5}, "TASK against r²SCAN": {"on_each_member's_sign": {"agree": 16, "disagree": 0}, "on_each_pair's_order": {"agree": 118, "disagree": 0, "too_close_to_tell": 2}, "mean_difference": 0.08, "mean_absolute_difference_as_percent_of_the_mean_size": 1.5, "mean_absolute_difference_in_changes_between_members_as_percent_of_their_mean_size": 7.9}, "HSE06 against r²SCAN": {"on_each_member's_sign": {"agree": 16, "disagree": 0}, "on_each_pair's_order": {"agree": 117, "disagree": 0, "too_close_to_tell": 3}, "mean_difference": 0.479, "mean_absolute_difference_as_percent_of_the_mean_size": 3.8, "mean_absolute_difference_in_changes_between_members_as_percent_of_their_mean_size": 13.1}}}, {"quantity": "the bulk's mean phonon-limited resistivity at 295 K, in µΩ cm", "methods_and_checks": [{"for": ["Cu (fcc), as the reference"], "about": "Plane-wave PAW DFT in our DFT code, on perfect crystals, each at its functional's own 0 K lattice. The linearised Boltzmann equation was solved with harmonic phonons and their couplings from density-functional perturbation theory. It leaves out thermal expansion, anharmonicity, defects, and scattering by other electrons or by spins. A mean resistivity is that of the mean conductivity. A mean free path is the Fermi surface's ρλ over the resistivity, unless it's weighted by the current. This method passed its lab check on elemental metals. At room temperature the main method differed from the measured phonon-limited resistivities of 7 nonmagnetic cubic metals by 8% on average (6 too low), and gave no value for one hexagonal one. In the one magnet, whose scattering by spins it leaves out, it was 55% too low. It differed from less certain values for Ru by 13% on average (all too low)."}, {"for": ["HfCo2Si2 (ThCr2Si2 type)", "HfNi2Si2 (ThCr2Si2 type)", "ScCo2Si2 (ThCr2Si2 type)", "ScCu2Si2 (ThCr2Si2 type)", "ScNi2Si2 (ThCr2Si2 type)", "YAu2Si2 (ThCr2Si2 type)", "YCo2Si2 (ThCr2Si2 type)", "YCu2Si2 (ThCr2Si2 type)", "YIr2Si2 (ThCr2Si2 type)", "YNi2Si2 (ThCr2Si2 type)", "YPd2Si2 (ThCr2Si2 type)", "YRh2Si2 (ThCr2Si2 type)", "YRu2Si2 (ThCr2Si2 type)", "ZrCo2Si2 (ThCr2Si2 type)", "ZrNi2Si2 (ThCr2Si2 type)"], "about": "Plane-wave PAW DFT in our DFT code, on perfect crystals, each at its functional's own 0 K lattice. The linearised Boltzmann equation was solved with harmonic phonons and their couplings from density-functional perturbation theory. It leaves out thermal expansion, anharmonicity, defects, and scattering by other electrons or by spins. A mean resistivity is that of the mean conductivity. A mean free path is the Fermi surface's ρλ over the resistivity, unless it's weighted by the current. This method missed its lab check. At room temperature the main method differed from the measured phonon-limited resistivities of 10 compounds by a factor of 1.6 on average (7 too low). Studies of one compound can differ by 70%. It differed from 16 less certain values, most of which include defects' resistance, by a factor of 1.9 on average (15 too low)."}], "members": [{"member": "Cu (fcc), as the reference", "r²SCAN": 1.66, "PBEsol": 1.62, "RPBE": 1.87}, {"member": "HfCo2Si2 (ThCr2Si2 type)", "r²SCAN": 12.2, "PBEsol": 12.5, "RPBE": 14.1, "r²SCAN with spin–orbit coupling": 12.6}, {"member": "HfNi2Si2 (ThCr2Si2 type)", "r²SCAN": 11.9, "PBEsol": 11.9, "RPBE": 13.1, "r²SCAN with spin–orbit coupling": 12.1}, {"member": "ScCo2Si2 (ThCr2Si2 type)", "r²SCAN": 13.8, "PBEsol": 16.3, "RPBE": 17.5}, {"member": "ScCu2Si2 (ThCr2Si2 type)", "r²SCAN": 9.66, "PBEsol": 9.41, "RPBE": 10.8}, {"member": "ScNi2Si2 (ThCr2Si2 type)", "r²SCAN": 15.9, "PBEsol": 15.3, "RPBE": 16.5}, {"member": "YAu2Si2 (ThCr2Si2 type)", "r²SCAN": 18.3, "PBEsol": 16.7, "RPBE": 19.0, "r²SCAN with spin–orbit coupling": 20.6}, {"member": "YCo2Si2 (ThCr2Si2 type)", "r²SCAN": 12.0, "PBEsol": 13.7, "RPBE": 14.9, "r²SCAN with spin–orbit coupling": 12.1}, {"member": "YCu2Si2 (ThCr2Si2 type)", "r²SCAN": 9.89, "PBEsol": 9.18, "RPBE": 10.7, "r²SCAN with spin–orbit coupling": 9.91}, {"member": "YIr2Si2 (ThCr2Si2 type)", "r²SCAN": 17.7, "PBEsol": 17.3, "RPBE": 19.4, "r²SCAN with spin–orbit coupling": 18.7}, {"member": "YNi2Si2 (ThCr2Si2 type)", "r²SCAN": 16.6, "PBEsol": 16.3, "RPBE": 17.3, "r²SCAN with spin–orbit coupling": 16.7}, {"member": "YPd2Si2 (ThCr2Si2 type)", "r²SCAN": 14.1, "PBEsol": 14.7, "RPBE": 15.4, "r²SCAN with spin–orbit coupling": 14.4}, {"member": "YRh2Si2 (ThCr2Si2 type)", "r²SCAN": 18.5, "PBEsol": 16.7, "RPBE": 20.2, "r²SCAN with spin–orbit coupling": 18.9}, {"member": "YRu2Si2 (ThCr2Si2 type)", "r²SCAN": 15.1, "PBEsol": 14.7, "RPBE": 16.2, "r²SCAN with spin–orbit coupling": 15.2}, {"member": "ZrCo2Si2 (ThCr2Si2 type)", "r²SCAN": 12.0, "PBEsol": 11.9, "RPBE": 13.3, "r²SCAN with spin–orbit coupling": 12.1}, {"member": "ZrNi2Si2 (ThCr2Si2 type)", "r²SCAN": 12.4, "PBEsol": 12.1, "RPBE": 13.4, "r²SCAN with spin–orbit coupling": 12.4}], "agreement": {"margin": 0.05, "PBEsol against r²SCAN": {"on_each_member's_sign": {"agree": 16, "disagree": 0}, "on_each_pair's_order": {"agree": 106, "disagree": 9, "too_close_to_tell": 5}, "mean_difference": -0.0875, "mean_absolute_difference_as_percent_of_the_mean_size": 5.5, "mean_absolute_difference_in_changes_between_members_as_percent_of_their_mean_size": 24.9}, "RPBE against r²SCAN": {"on_each_member's_sign": {"agree": 16, "disagree": 0}, "on_each_pair's_order": {"agree": 110, "disagree": 9, "too_close_to_tell": 1}, "mean_difference": 1.37, "mean_absolute_difference_as_percent_of_the_mean_size": 10.4, "mean_absolute_difference_in_changes_between_members_as_percent_of_their_mean_size": 20.8}, "r²SCAN with spin–orbit coupling against r²SCAN": {"on_each_member's_sign": {"agree": 12, "disagree": 0}, "on_each_pair's_order": {"agree": 61, "disagree": 2, "too_close_to_tell": 3}, "mean_difference": 0.418, "mean_absolute_difference_as_percent_of_the_mean_size": 2.9, "mean_absolute_difference_in_changes_between_members_as_percent_of_their_mean_size": 17.0}}}, {"quantity": "the mean resistivity of a 10 nm square line with diffuse walls at 295 K, in µΩ cm", "methods_and_checks": ["Plane-wave PAW DFT in our DFT code, on perfect crystals, each at its functional's own 0 K lattice. Each film or square line is a flawless single crystal at 295 K, with the bulk's bands, and with walls that are assumed to scatter every electron diffusely. Grain boundaries, liners, surface states and confinement are left out, so the narrowest widths only show that model's limit. It's solved in the relaxation-time approximation, in which each state takes the transport time of the nearest patch of the Fermi surface in the bulk's full Boltzmann solution for scattering by phonons. A mean is over 192 evenly spread orientations, as for long grains in series. This model passed its lab check on elemental metals' films. With diffuse faces the main method differed from 16 measured rises in resistivity of thin single-crystal films, of 6 elemental metals and nearly all from one laboratory, by 39% on average (12 too low), where our limit for passing is 50%, and gave about half of the one magnet's. It differed from 12 less certain values by a factor of 1.5 on average. An earlier study of this model missed a stricter limit on more films. Lines are unchecked. No compound has a firm check."], "members": [{"member": "Cu (fcc), as the reference", "r²SCAN": 8.12, "PBEsol": 8.03, "RPBE": 8.68}, {"member": "HfCo2Si2 (ThCr2Si2 type)", "r²SCAN": 28.8, "PBEsol": 28.6, "RPBE": 31.2, "r²SCAN with spin–orbit coupling": 29.5}, {"member": "HfNi2Si2 (ThCr2Si2 type)", "r²SCAN": 23.1, "PBEsol": 22.8, "RPBE": 24.6, "r²SCAN with spin–orbit coupling": 23.4}, {"member": "ScCo2Si2 (ThCr2Si2 type)", "r²SCAN": 31.0, "PBEsol": 33.6, "RPBE": 35.4}, {"member": "ScCu2Si2 (ThCr2Si2 type)", "r²SCAN": 27.3, "PBEsol": 26.5, "RPBE": 29.0}, {"member": "ScNi2Si2 (ThCr2Si2 type)", "r²SCAN": 27.3, "PBEsol": 26.2, "RPBE": 28.2}, {"member": "YAu2Si2 (ThCr2Si2 type)", "r²SCAN": 35.0, "PBEsol": 32.7, "RPBE": 35.6, "r²SCAN with spin–orbit coupling": 37.6}, {"member": "YCo2Si2 (ThCr2Si2 type)", "r²SCAN": 29.5, "PBEsol": 29.2, "RPBE": 31.0, "r²SCAN with spin–orbit coupling": 29.5}, {"member": "YCu2Si2 (ThCr2Si2 type)", "r²SCAN": 25.3, "PBEsol": 24.1, "RPBE": 26.7, "r²SCAN with spin–orbit coupling": 25.4}, {"member": "YIr2Si2 (ThCr2Si2 type)", "r²SCAN": 39.5, "PBEsol": 37.9, "RPBE": 41.5, "r²SCAN with spin–orbit coupling": 40.7}, {"member": "YNi2Si2 (ThCr2Si2 type)", "r²SCAN": 28.9, "PBEsol": 28.2, "RPBE": 29.8, "r²SCAN with spin–orbit coupling": 29.0}, {"member": "YPd2Si2 (ThCr2Si2 type)", "r²SCAN": 29.2, "PBEsol": 29.7, "RPBE": 30.9, "r²SCAN with spin–orbit coupling": 29.6}, {"member": "YRh2Si2 (ThCr2Si2 type)", "r²SCAN": 38.9, "PBEsol": 36.3, "RPBE": 40.0, "r²SCAN with spin–orbit coupling": 39.4}, {"member": "YRu2Si2 (ThCr2Si2 type)", "r²SCAN": 29.5, "PBEsol": 28.5, "RPBE": 30.8, "r²SCAN with spin–orbit coupling": 29.5}, {"member": "ZrCo2Si2 (ThCr2Si2 type)", "r²SCAN": 28.2, "PBEsol": 27.4, "RPBE": 29.6, "r²SCAN with spin–orbit coupling": 28.5}, {"member": "ZrNi2Si2 (ThCr2Si2 type)", "r²SCAN": 23.5, "PBEsol": 22.9, "RPBE": 24.8, "r²SCAN with spin–orbit coupling": 23.6}], "agreement": {"margin": 0.2, "PBEsol against r²SCAN": {"on_each_member's_sign": {"agree": 16, "disagree": 0}, "on_each_pair's_order": {"agree": 112, "disagree": 3, "too_close_to_tell": 5}, "mean_difference": -0.656, "mean_absolute_difference_as_percent_of_the_mean_size": 3.7, "mean_absolute_difference_in_changes_between_members_as_percent_of_their_mean_size": 17.0}, "RPBE against r²SCAN": {"on_each_member's_sign": {"agree": 16, "disagree": 0}, "on_each_pair's_order": {"agree": 109, "disagree": 2, "too_close_to_tell": 9}, "mean_difference": 1.54, "mean_absolute_difference_as_percent_of_the_mean_size": 5.4, "mean_absolute_difference_in_changes_between_members_as_percent_of_their_mean_size": 12.0}, "r²SCAN with spin–orbit coupling against r²SCAN": {"on_each_member's_sign": {"agree": 12, "disagree": 0}, "on_each_pair's_order": {"agree": 58, "disagree": 0, "too_close_to_tell": 8}, "mean_difference": 0.525, "mean_absolute_difference_as_percent_of_the_mean_size": 1.8, "mean_absolute_difference_in_changes_between_members_as_percent_of_their_mean_size": 11.7}}}]}